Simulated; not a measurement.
{"formula": "BaMg2Zr2O7", "space_group": "I4/mmm", "property": "orbital make-up of the electronic states", "method": {"name": "r²SCAN, with Löwdin's projections of the states", "program": "our DFT code", "known_error": "In our tests on 61 crystals, our DFT code and VASP agreed within 0.05 eV on a centre and 1 point on a share nine times in ten, but another choice of orbitals often changes a share by 10 to 60% of itself, and typically moves a centre by 0.1 eV, or by 0.3 for an early metal's d and 0.7 for a metal's p."}, "notes": ["Our DFT code projects the states on free atoms' orbitals, made orthogonal by Löwdin's method, and our own script averages over energy, so counts and shares are approximate.", "A shell's centre is the mean energy of the middle 80% of its filled states, over all its element's atoms, and its marks are the means around their 10% and 90% points. Its count includes its share of the bonds, so a formally empty shell has one too.", "What a shell has below the lowest energy that is counted, as in the 2s bands of N, O and F, is left out, so its count can be short.", "Energies are from the valence-band top, and states are counted down to −12 eV, or −17 for Ba 5p. A shell may have gaps between its marks, so its centre is a mean and needn't be a level. Weight in a distant band can pull a mark far out, and the centre too.", "The shares of the highest filled and the lowest empty state are means over any states that are degenerate with them. Those within 0.3 eV can differ, since a flatter band nearby can outweigh that state.", "The rest of the states lies in shells that aren't named, such as most elements' outer s, or in no orbital, as between the atoms. Most metals' empty p shells aren't projected on, so their neighbours' counts and shares take in part of that weight.", "The empty d shell of Ba is projected on for the shares, and not for the counts.", "The d shell of Ba is wide enough to take in part of the neighbours' states, so its weight in the filled states can be too high.", "These states are calculated without spin–orbit coupling, which would split Ba 5p.", "The remaining notes are on the crystal's structure and ground state.", "The gap in r²SCAN is typically 20 to 30% too narrow, by our tests."], "values": {"filled_shells": {"Ba 5p": {"electrons_per_atom": 5.9, "centre_eV": -11.18, "lower_mark_eV": -11.4, "upper_mark_eV": -10.5}, "Zr 4d": {"electrons_per_atom": 1.8, "centre_eV": -3.23, "lower_mark_eV": -4.3, "upper_mark_eV": -1.9}, "O 2p": {"electrons_per_atom": 5.2, "centre_eV": -2.2, "lower_mark_eV": -4.0, "upper_mark_eV": -0.8}}, "shares_within_0.3_eV_of_the_valence_band_top_percent": {"O 2p": 98, "Ba 5d": 1, "the rest": 1}, "shares_within_0.3_eV_of_the_conduction_band_bottom_percent": {"Zr 4d": 85, "Ba 5d": 8, "O 2p": 5, "the rest": 2}, "shares_of_the_highest_filled_state_percent": {"O 2p": 99, "the rest": 1}, "shares_of_the_lowest_empty_state_percent": {"Zr 4d": 89, "Ba 5d": 10, "the rest": 1}}, "structure": {"cell": {"a": 4.188, "c": 17.601}, "sites": [["Ba", "2a", 0, 0, 0], ["Mg", "4d", 0, 0.5, 0.25], ["Zr", "4e", 0, 0, 0.382], ["O", "2b", 0, 0, 0.5], ["O", "4e", 0, 0, 0.2624], ["O", "8g", 0, 0.5, 0.1228]], "relaxed_in": "r²SCAN", "starting_structure": "a calculated one from the Alexandria database"}, "ground_state": {"method": "r²SCAN", "program": "our DFT code", "energy_above_hull_meV_per_atom": 68, "magnetic_order": "none"}, "notes_on_the_results": {"notes": ["The highest energy at which Ba 5p holds most of the states is −10.98 eV, and the next band begins 6.00 eV above that."]}, "run_times": {"this_property": ["Our DFT code, r²SCAN single point with density of states, 2 runs (12 atoms, 6×6×6 k-mesh, 14×14×14 k-mesh for the density of states): 14 to 15 s each on 16 vCPUs (AMD EPYC).", "Of these, the runs added for the analysis of the shells (methods run: r²SCAN) used 4.0 vCPU-minutes.", "Of these, the runs added for the analysis of the band edges (methods run: r²SCAN) used 3.7 vCPU-minutes.", "A calculation may also rest on runs that weren't added for it."]}}